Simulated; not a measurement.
{"material": "amorphous Sc₀.₉Ti₀.₁O₁.₅₅ on 4H-SiC", "family": "amorphous insulators on GaN and silicon carbide", "design": {"channel": "4H-SiC", "host": "Sc", "guest": "Ti", "share": 0.1, "nitrogen": 0}, "what": "one periodic stack of amorphous Sc₀.₉Ti₀.₁O₁.₅₅ and 4H-SiC(0001), with two interfaces", "formula": "Sc36Ti4C120H24O74Si120", "method": "Quenched from the melt with the learned potential PET-MAD, and partly relaxed in r²SCAN with the channel's inner planes held. The barriers use this stack's line-up, HSE06 edges for the channel, and dielectric-dependent PBE0 edges for the vibrating glass. The channel is two mirrored halves, whose backs are capped with hydrogen and face each other across a gap.", "check_against_measurements": {"summary": "Barriers for holes were compared with 18 photoemission values from three groups, mostly of simple oxides on GaN. A change of insulator within one group's values was 0.63 eV off, against 1.03 eV for predicting no change, but among the metal oxides alone it was hardly better than predicting no change. Barriers for electrons failed the same check (1.6 eV off, no better than no change), and oxynitrides, the interface's own dipole and the other properties are unchecked.", "properties": {"barrier for holes": {"bar": "missed, with an error in a change of 0.63 eV, where 0.5 was allowed and predicting no change gives 1.03", "least_change_taken_as_resolved": "0.65 eV"}}, "failed": {"barrier for electrons": "an error in a change of 1.63 eV, against a bar of 0.50 and 1.60 for predicting no change"}}, "known_limit": "Against 12 measured cases on GaN and SiC, ten of this method's conduction edges were within about 0.8 eV, as often high as low. MgO's was about 3 eV too low, and that of an oxide of Al and Ti 1.5 eV too high. So a change in the barrier for electrons between insulators was no better than predicting none.", "caveats": ["By our own rule, a cell is partly crystallised if its cations' strongest Bragg peak is over half a perfect crystal's. Glassy ones have 0.15 to 0.4 of it, and some lie between.", "The hybrid's gaps of these glasses can miss those of real films by about 2 eV either way. Silica's is 9.9 eV against a measured 8.9 (Afanas'ev and Stesmans, 2000), and MgO's barriers on GaN are 2.3 eV for holes and 0.1 for electrons, against a measured 1.2 and 2.8 (Supardan and colleagues, 2019)."], "quench_ps": 13.8, "partly_crystallised": false, "strongest_bragg_peak_of_the_cations": 0.238, "barriers_ev": {"electrons": 0.461, "holes": 2.273}, "r2scan_gap_at_one_k_point_ev": 1.68, "largest_force_left_ev_angstrom": 0.061, "structure_from_learned_potential": {"lattice_angstrom": [[9.228, 5.328, 0.0], [-9.228, 5.328, 0.0], [0.0, 0.0, 45.504]], "sites_fractional": [["Si", 0.0027, 0.5013, 0.6034], ["Si", 0.1678, 0.8368, 0.6024], ["Si", 0.0003, 0.0049, 0.6025], ["Si", 0.1687, 0.3341, 0.6032], ["Si", 0.3355, 0.6701, 0.6029], ["Si", 0.3349, 0.1695, 0.6033], ["Si", 0.5051, 0.5037, 0.6028], ["Si", 0.6643, 0.833, 0.6033], ["Si", 0.4974, 0.0001, 0.6017], ["Si", 0.6706, 0.341, 0.603], ["Si", 0.8373, 0.6729, 0.6014], ["Si", 0.834, 0.1685, 0.6013], ["C", 0.1686, 0.6694, 0.5891], ["C", 0.3333, 0.0026, 0.5884], ["C", 0.1681, 0.1689, 0.5887], ["C", 0.336, 0.5024, 0.5895], ["C", 0.5003, 0.835, 0.5884], ["C", 0.5024, 0.3363, 0.5889], ["C", 0.6685, 0.6694, 0.5884], ["C", 0.8315, 0.9998, 0.5887], ["C", 0.6662, 0.1702, 0.5891], ["C", 0.8369, 0.5043, 0.5889], ["C", 0.0026, 0.8387, 0.5884], ["C", 0.0024, 0.3346, 0.5886], ["Si", 0.167, 0.6671, 0.5474], ["Si", 0.3331, 0.0004, 0.547], ["Si", 0.1669, 0.1671, 0.5472], ["Si", 0.3337, 0.5003, 0.5474], ["Si", 0.4999, 0.8334, 0.547], ["Si", 0.5004, 0.3338, 0.5473], ["Si", 0.6667, 0.6671, 0.547], ["Si", 0.8328, 0.9995, 0.5471], ["Si", 0.6663, 0.1675, 0.5472], ["Si", 0.8339, 0.5005, 0.5472], ["Si", 0.0006, 0.8345, 0.5469], ["Si", 0.0007, 0.3337, 0.5472], ["C", 0.1667, 0.5, 0.5332], ["C", 0.3333, 0.8333, 0.5332], ["C", 0.1667, 1.0, 0.5332], ["C", 0.3333, 0.3333, 0.5332], ["C", 0.5, 0.6667, 0.5332], ["C", 0.5, 0.1667, 0.5332], ["C", 0.6667, 0.5, 0.5332], ["C", 0.8333, 0.8333, 0.5332], ["C", 0.6667, 1.0, 0.5332], ["C", 0.8333, 0.3333, 0.5332], ["C", 0.0, 0.6667, 0.5332], ["C", 0.0, 0.1667, 0.5332], ["Si", 0.1667, 0.5, 0.4916], ["Si", 0.3333, 0.8333, 0.4916], ["Si", 0.1667, 1.0, 0.4916], ["Si", 0.3333, 0.3333, 0.4916], ["Si", 0.5, 0.6667, 0.4916], ["Si", 0.5, 0.1667, 0.4916], ["Si", 0.6667, 0.5, 0.4916], ["Si", 0.8333, 0.8333, 0.4916], ["Si", 0.6667, 1.0, 0.4916], ["Si", 0.8333, 0.3333, 0.4916], ["Si", 0.0, 0.6667, 0.4916], ["Si", 0.0, 0.1667, 0.4916], ["C", 0.1667, 0.6667, 0.4777], ["C", 0.3333, 0.0, 0.4777], ["C", 0.1667, 0.1667, 0.4777], ["C", 0.3333, 0.5, 0.4777], ["C", 0.5, 0.8333, 0.4777], ["C", 0.5, 0.3333, 0.4777], ["C", 0.6667, 0.6667, 0.4777], ["C", 0.8333, 0.0, 0.4777], ["C", 0.6667, 0.1667, 0.4777], ["C", 0.8333, 0.5, 0.4777], ["C", 0.0, 0.8333, 0.4777], ["C", 0.0, 0.3333, 0.4777], ["Si", 0.1667, 0.6667, 0.4362], ["Si", 0.3333, 0.0, 0.4362], ["Si", 0.1667, 0.1667, 0.4362], ["Si", 0.3333, 0.5, 0.4362], ["Si", 0.5, 0.8333, 0.4362], ["Si", 0.5, 0.3333, 0.4362], ["Si", 0.6667, 0.6667, 0.4362], ["Si", 0.8333, 0.0, 0.4362], ["Si", 0.6667, 0.1667, 0.4362], ["Si", 0.8333, 0.5, 0.4362], ["Si", 0.0, 0.8333, 0.4362], ["Si", 0.0, 0.3333, 0.4362], ["C", 1.0, 0.5, 0.4225], ["C", 0.1667, 0.8333, 0.4225], ["C", 0.0, 0.0, 0.4225], ["C", 0.1667, 0.3333, 0.4225], ["C", 0.3333, 0.6667, 0.4225], ["C", 0.3333, 0.1667, 0.4225], ["C", 0.5, 0.5, 0.4225], ["C", 0.6667, 0.8333, 0.4225], ["C", 0.5, 1.0, 0.4225], ["C", 0.6667, 0.3333, 0.4225], ["C", 0.8333, 0.6667, 0.4225], ["C", 0.8333, 0.1667, 0.4225], ["Si", 1.0, 0.5, 0.3809], ["Si", 0.1667, 0.8333, 0.3809], ["Si", 0.0, 0.0, 0.3809], ["Si", 0.1667, 0.3333, 0.3809], ["Si", 0.3333, 0.6667, 0.3809], ["Si", 0.3333, 0.1667, 0.3809], ["Si", 0.5, 0.5, 0.3809], ["Si", 0.6667, 0.8333, 0.3809], ["Si", 0.5, 1.0, 0.3809], ["Si", 0.6667, 0.3333, 0.3809], ["Si", 0.8333, 0.6667, 0.3809], ["Si", 0.8333, 0.1667, 0.3809], ["C", 0.1667, 0.6667, 0.367], ["C", 0.3333, 0.0, 0.367], ["C", 0.1667, 0.1667, 0.367], ["C", 0.3333, 0.5, 0.367], ["C", 0.5, 0.8333, 0.367], ["C", 0.5, 0.3333, 0.367], ["C", 0.6667, 0.6667, 0.367], ["C", 0.8333, 0.0, 0.367], ["C", 0.6667, 0.1667, 0.367], ["C", 0.8333, 0.5, 0.367], ["C", 0.0, 0.8333, 0.367], ["C", 0.0, 0.3333, 0.367], ["H", 0.1667, 0.6667, 0.3435], ["H", 0.3333, 0.0, 0.3435], ["H", 0.1667, 0.1667, 0.3435], ["H", 0.3333, 0.5, 0.3435], ["H", 0.5, 0.8333, 0.3435], ["H", 0.5, 0.3333, 0.3435], ["H", 0.6667, 0.6667, 0.3435], ["H", 0.8333, 0.0, 0.3435], ["H", 0.6667, 0.1667, 0.3435], ["H", 0.8333, 0.5, 0.3435], ["H", 0.0, 0.8333, 0.3435], ["H", 0.0, 0.3333, 0.3435], ["Si", 0.9985, 0.4945, 0.0022], ["Si", 0.1626, 0.8291, 0.9982], ["Si", 0.9935, 0.9959, 0.9966], ["Si", 0.1647, 0.3339, 0.0012], ["Si", 0.3329, 0.6676, 0.9996], ["Si", 0.3285, 0.1671, 0.9993], ["Si", 0.4992, 0.5011, 0.0003], ["Si", 0.6686, 0.8337, 0.0009], ["Si", 0.5005, 0.0002, 0.9993], ["Si", 0.6647, 0.3337, 0.9995], ["Si", 0.8321, 0.6633, 0.9998], ["Si", 0.8363, 0.1677, 0.0006], ["C", 0.1653, 0.6652, 0.0137], ["C", 0.3304, 0.999, 0.0123], ["C", 0.1613, 0.1634, 0.0126], ["C", 0.3331, 0.5003, 0.0139], ["C", 0.5003, 0.8337, 0.0137], ["C", 0.4974, 0.3328, 0.0136], ["C", 0.6667, 0.6649, 0.0139], ["C", 0.8336, 0.0003, 0.0137], ["C", 0.6677, 0.1682, 0.0131], ["C", 0.8319, 0.4979, 0.014], ["C", 0.9976, 0.8324, 0.0124], ["C", 1.0, 0.3318, 0.0155], ["Si", 0.1667, 0.6669, 0.0552], ["Si", 0.3325, 0.9997, 0.0545], ["Si", 0.1652, 0.1653, 0.0547], ["Si", 0.3335, 0.5002, 0.0554], ["Si", 0.5, 0.8336, 0.0551], ["Si", 0.4994, 0.3331, 0.0552], ["Si", 0.6668, 0.6662, 0.0554], ["Si", 0.8338, 0.0002, 0.0552], ["Si", 0.6668, 0.167, 0.055], ["Si", 0.8329, 0.4997, 0.0555], ["Si", 0.9996, 0.8336, 0.0545], ["Si", 0.0001, 0.333, 0.0562], ["C", 0.1667, 0.5, 0.069], ["C", 0.3333, 0.8333, 0.069], ["C", 0.1667, 1.0, 0.069], ["C", 0.3333, 0.3333, 0.069], ["C", 0.5, 0.6667, 0.069], ["C", 0.5, 0.1667, 0.069], ["C", 0.6667, 0.5, 0.069], ["C", 0.8333, 0.8333, 0.069], ["C", 0.6667, 1.0, 0.069], ["C", 0.8333, 0.3333, 0.069], ["C", 0.0, 0.6667, 0.069], ["C", 0.0, 0.1667, 0.069], ["Si", 0.1667, 0.5, 0.1107], ["Si", 0.3333, 0.8333, 0.1107], ["Si", 0.1667, 1.0, 0.1107], ["Si", 0.3333, 0.3333, 0.1107], ["Si", 0.5, 0.6667, 0.1107], ["Si", 0.5, 0.1667, 0.1107], ["Si", 0.6667, 0.5, 0.1107], ["Si", 0.8333, 0.8333, 0.1107], ["Si", 0.6667, 1.0, 0.1107], ["Si", 0.8333, 0.3333, 0.1107], ["Si", 0.0, 0.6667, 0.1107], ["Si", 0.0, 0.1667, 0.1107], ["C", 0.1667, 0.6667, 0.1245], ["C", 0.3333, 0.0, 0.1245], ["C", 0.1667, 0.1667, 0.1245], ["C", 0.3333, 0.5, 0.1245], ["C", 0.5, 0.8333, 0.1245], ["C", 0.5, 0.3333, 0.1245], ["C", 0.6667, 0.6667, 0.1245], ["C", 0.8333, 0.0, 0.1245], ["C", 0.6667, 0.1667, 0.1245], ["C", 0.8333, 0.5, 0.1245], ["C", 0.0, 0.8333, 0.1245], ["C", 0.0, 0.3333, 0.1245], ["Si", 0.1667, 0.6667, 0.166], ["Si", 0.3333, 0.0, 0.166], ["Si", 0.1667, 0.1667, 0.166], ["Si", 0.3333, 0.5, 0.166], ["Si", 0.5, 0.8333, 0.166], ["Si", 0.5, 0.3333, 0.166], ["Si", 0.6667, 0.6667, 0.166], ["Si", 0.8333, 0.0, 0.166], ["Si", 0.6667, 0.1667, 0.166], ["Si", 0.8333, 0.5, 0.166], ["Si", 0.0, 0.8333, 0.166], ["Si", 0.0, 0.3333, 0.166], ["C", 1.0, 0.5, 0.1797], ["C", 0.1667, 0.8333, 0.1797], ["C", 0.0, 0.0, 0.1797], ["C", 0.1667, 0.3333, 0.1797], ["C", 0.3333, 0.6667, 0.1797], ["C", 0.3333, 0.1667, 0.1797], ["C", 0.5, 0.5, 0.1797], ["C", 0.6667, 0.8333, 0.1797], ["C", 0.5, 1.0, 0.1797], ["C", 0.6667, 0.3333, 0.1797], ["C", 0.8333, 0.6667, 0.1797], ["C", 0.8333, 0.1667, 0.1797], ["Si", 1.0, 0.5, 0.2213], ["Si", 0.1667, 0.8333, 0.2213], ["Si", 0.0, 0.0, 0.2213], ["Si", 0.1667, 0.3333, 0.2213], ["Si", 0.3333, 0.6667, 0.2213], ["Si", 0.3333, 0.1667, 0.2213], ["Si", 0.5, 0.5, 0.2213], ["Si", 0.6667, 0.8333, 0.2213], ["Si", 0.5, 1.0, 0.2213], ["Si", 0.6667, 0.3333, 0.2213], ["Si", 0.8333, 0.6667, 0.2213], ["Si", 0.8333, 0.1667, 0.2213], ["C", 0.1667, 0.6667, 0.2352], ["C", 0.3333, 0.0, 0.2352], ["C", 0.1667, 0.1667, 0.2352], ["C", 0.3333, 0.5, 0.2352], ["C", 0.5, 0.8333, 0.2352], ["C", 0.5, 0.3333, 0.2352], ["C", 0.6667, 0.6667, 0.2352], ["C", 0.8333, 0.0, 0.2352], ["C", 0.6667, 0.1667, 0.2352], ["C", 0.8333, 0.5, 0.2352], ["C", 0.0, 0.8333, 0.2352], ["C", 0.0, 0.3333, 0.2352], ["H", 0.1667, 0.6667, 0.2587], ["H", 0.3333, 0.0, 0.2587], ["H", 0.1667, 0.1667, 0.2587], ["H", 0.3333, 0.5, 0.2587], ["H", 0.5, 0.8333, 0.2587], ["H", 0.5, 0.3333, 0.2587], ["H", 0.6667, 0.6667, 0.2587], ["H", 0.8333, 0.0, 0.2587], ["H", 0.6667, 0.1667, 0.2587], ["H", 0.8333, 0.5, 0.2587], ["H", 0.0, 0.8333, 0.2587], ["H", 0.0, 0.3333, 0.2587], ["Sc", 0.876, 0.4012, 0.8833], ["O", 0.844, 0.6849, 0.6375], ["O", 0.6263, 0.8843, 0.9132], ["O", 0.1668, 0.8447, 0.6386], ["O", 0.6671, 0.6609, 0.7533], ["Sc", 0.7889, 0.6032, 0.8338], ["Sc", 0.6446, 0.8069, 0.7771], ["O", 0.6851, 0.2437, 0.8633], ["O", 0.4822, 0.0907, 0.9009], ["O", 0.168, 0.9065, 0.6952], ["O", 0.0677, 0.5173, 0.9126], ["O", 0.4417, 0.7085, 0.7916], ["Sc", 0.5115, 0.5158, 0.7263], ["O", 0.3767, 0.6436, 0.8603], ["O", 0.212, 0.9663, 0.7978], ["Ti", 0.6743, 0.5104, 0.9343], ["Sc", 0.1719, 0.3277, 0.7264], ["O", 0.2618, 0.1612, 0.8646], ["O", 0.9173, 0.9962, 0.8855], ["O", 0.0278, 0.1128, 0.829], ["O", 0.3912, 0.5363, 0.9105], ["O", 0.5638, 0.2478, 0.8058], ["Ti", 0.9945, 0.3214, 0.9388], ["Ti", 0.4685, 0.2112, 0.7213], ["O", 0.4732, 0.9696, 0.8105], ["Sc", 0.3514, 0.3326, 0.6655], ["O", 0.9526, 0.9735, 0.6961], ["O", 0.3202, 0.0728, 0.7438], ["O", 0.5021, 0.3468, 0.9167], ["O", 0.3405, 0.674, 0.6396], ["O", 0.3316, 0.5036, 0.7444], ["Sc", 0.3215, 0.3525, 0.9367], ["Sc", 0.2154, 0.5087, 0.887], ["Sc", 0.0043, 0.8545, 0.6638], ["O", 0.5922, 0.1517, 0.7487], ["Sc", 0.1375, 0.0045, 0.8329], ["O", 0.1847, 0.6715, 0.6896], ["Sc", 0.0641, 0.7105, 0.7164], ["O", 0.1617, 0.3415, 0.9649], ["O", 0.8261, 0.1644, 0.6372], ["Sc", 0.6525, 0.0619, 0.8929], ["O", 0.1371, 0.3025, 0.9109], ["Sc", 0.3834, 0.7701, 0.8269], ["O", 0.7768, 0.9862, 0.8008], ["O", 0.992, 0.8286, 0.7471], ["Sc", 0.0069, 0.6335, 0.9404], ["O", 0.8278, 0.6407, 0.9633], ["O", 0.277, 0.2338, 0.7078], ["Sc", 0.7025, 0.5377, 0.667], ["Sc", 0.3209, 0.8737, 0.6713], ["Sc", 0.1255, 0.0276, 0.7275], ["O", 0.5055, 0.0129, 0.9639], ["Sc", 0.6661, 0.1292, 0.8247], ["O", 0.5399, 0.3791, 0.6921], ["Sc", 0.4903, 0.2563, 0.8738], ["O", 0.833, 0.2734, 0.7991], ["O", 0.5531, 0.3675, 0.748], ["O", 0.6533, 0.3392, 0.9632], ["O", 0.3383, 0.1796, 0.6388], ["O", 0.5004, 0.5085, 0.9633], ["Sc", 0.8144, 0.9298, 0.8418], ["O", 0.1765, 0.6695, 0.8121], ["Sc", 0.0769, 0.187, 0.8726], ["Sc", 0.8038, 0.7977, 0.7217], ["Sc", 0.0485, 0.7559, 0.7857], ["O", 0.6447, 0.8175, 0.6391], ["Sc", 0.2448, 0.5866, 0.7727], ["O", 0.6795, 0.721, 0.8403], ["Ti", 0.5051, 0.7028, 0.6684], ["O", 0.9943, 0.0093, 0.6387], ["O", 0.8654, 0.1847, 0.9649], ["O", 0.6809, 0.3521, 0.6398], ["Sc", 0.7041, 0.3534, 0.7754], ["O", 0.9178, 0.5407, 0.8519], ["O", 0.991, 0.474, 0.9658], ["O", 0.49, 0.9969, 0.6379], ["O", 0.1748, 0.3336, 0.6395], ["O", 0.8572, 0.5496, 0.7949], ["O", 0.3589, 0.5176, 0.6845], ["O", 0.1433, 0.8048, 0.9627], ["O", 0.4921, 0.0919, 0.6931], ["Sc", 0.8205, 0.9051, 0.9281], ["O", 0.0119, 0.497, 0.6387], ["Sc", 0.4857, 0.1585, 0.9414], ["O", 0.6777, 0.8281, 0.9653], ["Sc", 0.9701, 0.1783, 0.7896], ["O", 0.6636, 0.9834, 0.8541], ["O", 0.3407, 0.6717, 0.9641], ["Sc", 0.6525, 0.1651, 0.6593], ["O", 0.684, 0.6725, 0.9158], ["O", 0.1231, 0.6647, 0.7549], ["O", 0.5178, 0.5073, 0.6394], ["O", 0.0599, 0.1544, 0.7525], ["O", 0.5921, 0.464, 0.8605], ["Sc", 0.5518, 0.6167, 0.8746], ["Sc", 0.5054, 0.7079, 0.9391], ["O", 0.4869, 0.8348, 0.69], ["Sc", 0.4168, 0.076, 0.7827], ["O", 0.702, 0.9126, 0.7396], ["Sc", 0.0009, 0.4647, 0.8197], ["O", 0.1083, 0.3982, 0.7903], ["O", 0.3296, 0.1835, 0.9628], ["O", 0.9734, 0.9838, 0.9608], ["O", 0.7625, 0.126, 0.6907], ["O", 0.8796, 0.6696, 0.6945], ["O", 0.8166, 0.5084, 0.9141], ["O", 0.0479, 0.3727, 0.859], ["Sc", 0.1608, 0.5027, 0.6659], ["O", 0.8499, 0.2305, 0.9107], ["Sc", 0.614, 0.0126, 0.7187], ["Sc", 0.9371, 0.1328, 0.6708], ["O", 0.9571, 0.8141, 0.8266], ["O", 0.0553, 0.3222, 0.6926], ["O", 0.6371, 0.6727, 0.6923]]}, "structure_after_r2scan": {"lattice_angstrom": [[9.228, 5.328, 0.0], [-9.228, 5.328, 0.0], [0.0, 0.0, 45.504]], "sites_fractional": [["Si", 0.0022, 0.4997, 0.6033], ["Si", 0.1675, 0.835, 0.6021], ["Si", 0.9998, 0.0034, 0.6022], ["Si", 0.1686, 0.3328, 0.6027], ["Si", 0.3349, 0.6684, 0.6026], ["Si", 0.3341, 0.1676, 0.6029], ["Si", 0.5042, 0.5019, 0.6024], ["Si", 0.6639, 0.8314, 0.603], ["Si", 0.4969, 0.9985, 0.6017], ["Si", 0.6699, 0.3389, 0.6028], ["Si", 0.8365, 0.6711, 0.6012], ["Si", 0.8337, 0.167, 0.6014], ["C", 0.168, 0.6679, 0.589], ["C", 0.3331, 0.0011, 0.5884], ["C", 0.1675, 0.1673, 0.5886], ["C", 0.3356, 0.5014, 0.5893], ["C", 0.4999, 0.8338, 0.5884], ["C", 0.5018, 0.3347, 0.5888], ["C", 0.668, 0.6681, 0.5883], ["C", 0.8312, 0.9987, 0.5888], ["C", 0.666, 0.1686, 0.5892], ["C", 0.8364, 0.5028, 0.5889], ["C", 0.0022, 0.8372, 0.5884], ["C", 0.0017, 0.3332, 0.5886], ["Si", 0.1669, 0.6668, 0.5473], ["Si", 0.333, 0.0002, 0.547], ["Si", 0.1667, 0.1667, 0.5471], ["Si", 0.3337, 0.5001, 0.5473], ["Si", 0.4998, 0.8331, 0.547], ["Si", 0.5003, 0.3335, 0.5472], ["Si", 0.6666, 0.6668, 0.5469], ["Si", 0.8327, 0.9993, 0.5471], ["Si", 0.6662, 0.1672, 0.5472], ["Si", 0.8338, 0.5002, 0.5472], ["Si", 0.0006, 0.8342, 0.5469], ["Si", 0.0005, 0.3333, 0.5472], ["C", 0.1667, 0.5, 0.5332], ["C", 0.3333, 0.8333, 0.5332], ["C", 0.1667, 1.0, 0.5332], ["C", 0.3333, 0.3333, 0.5332], ["C", 0.5, 0.6667, 0.5332], ["C", 0.5, 0.1667, 0.5332], ["C", 0.6667, 0.5, 0.5332], ["C", 0.8333, 0.8333, 0.5332], ["C", 0.6667, 1.0, 0.5332], ["C", 0.8333, 0.3333, 0.5332], ["C", 0.0, 0.6667, 0.5332], ["C", 0.0, 0.1667, 0.5332], ["Si", 0.1667, 0.5, 0.4916], ["Si", 0.3333, 0.8333, 0.4916], ["Si", 0.1667, 1.0, 0.4916], ["Si", 0.3333, 0.3333, 0.4916], ["Si", 0.5, 0.6667, 0.4916], ["Si", 0.5, 0.1667, 0.4916], ["Si", 0.6667, 0.5, 0.4916], ["Si", 0.8333, 0.8333, 0.4916], ["Si", 0.6667, 1.0, 0.4916], ["Si", 0.8333, 0.3333, 0.4916], ["Si", 0.0, 0.6667, 0.4916], ["Si", 0.0, 0.1667, 0.4916], ["C", 0.1667, 0.6667, 0.4777], ["C", 0.3333, 0.0, 0.4777], ["C", 0.1667, 0.1667, 0.4777], ["C", 0.3333, 0.5, 0.4777], ["C", 0.5, 0.8333, 0.4777], ["C", 0.5, 0.3333, 0.4777], ["C", 0.6667, 0.6667, 0.4777], ["C", 0.8333, 0.0, 0.4777], ["C", 0.6667, 0.1667, 0.4777], ["C", 0.8333, 0.5, 0.4777], ["C", 0.0, 0.8333, 0.4777], ["C", 0.0, 0.3333, 0.4777], ["Si", 0.1667, 0.6667, 0.4362], ["Si", 0.3333, 0.0, 0.4362], ["Si", 0.1667, 0.1667, 0.4362], ["Si", 0.3333, 0.5, 0.4362], ["Si", 0.5, 0.8333, 0.4362], ["Si", 0.5, 0.3333, 0.4362], ["Si", 0.6667, 0.6667, 0.4362], ["Si", 0.8333, 0.0, 0.4362], ["Si", 0.6667, 0.1667, 0.4362], ["Si", 0.8333, 0.5, 0.4362], ["Si", 0.0, 0.8333, 0.4362], ["Si", 0.0, 0.3333, 0.4362], ["C", 1.0, 0.5, 0.4225], ["C", 0.1667, 0.8333, 0.4225], ["C", 0.0, 0.0, 0.4225], ["C", 0.1667, 0.3333, 0.4225], ["C", 0.3333, 0.6667, 0.4225], ["C", 0.3333, 0.1667, 0.4225], ["C", 0.5, 0.5, 0.4225], ["C", 0.6667, 0.8333, 0.4225], ["C", 0.5, 1.0, 0.4225], ["C", 0.6667, 0.3333, 0.4225], ["C", 0.8333, 0.6667, 0.4225], ["C", 0.8333, 0.1667, 0.4225], ["Si", 1.0, 0.5, 0.3809], ["Si", 0.1667, 0.8333, 0.3809], ["Si", 0.0, 0.0, 0.3809], ["Si", 0.1667, 0.3333, 0.3809], ["Si", 0.3333, 0.6667, 0.3809], ["Si", 0.3333, 0.1667, 0.3809], ["Si", 0.5, 0.5, 0.3809], ["Si", 0.6667, 0.8333, 0.3809], ["Si", 0.5, 1.0, 0.3809], ["Si", 0.6667, 0.3333, 0.3809], ["Si", 0.8333, 0.6667, 0.3809], ["Si", 0.8333, 0.1667, 0.3809], ["C", 0.1667, 0.6667, 0.367], ["C", 0.3333, 0.0, 0.367], ["C", 0.1667, 0.1667, 0.367], ["C", 0.3333, 0.5, 0.367], ["C", 0.5, 0.8333, 0.367], ["C", 0.5, 0.3333, 0.367], ["C", 0.6667, 0.6667, 0.367], ["C", 0.8333, 0.0, 0.367], ["C", 0.6667, 0.1667, 0.367], ["C", 0.8333, 0.5, 0.367], ["C", 0.0, 0.8333, 0.367], ["C", 0.0, 0.3333, 0.367], ["H", 0.1667, 0.6667, 0.3435], ["H", 0.3333, 0.0, 0.3435], ["H", 0.1667, 0.1667, 0.3435], ["H", 0.3333, 0.5, 0.3435], ["H", 0.5, 0.8333, 0.3435], ["H", 0.5, 0.3333, 0.3435], ["H", 0.6667, 0.6667, 0.3435], ["H", 0.8333, 0.0, 0.3435], ["H", 0.6667, 0.1667, 0.3435], ["H", 0.8333, 0.5, 0.3435], ["H", 0.0, 0.8333, 0.3435], ["H", 0.0, 0.3333, 0.3435], ["Si", 0.998, 0.4935, 0.0022], ["Si", 0.1624, 0.828, 0.9982], ["Si", 0.9933, 0.9948, 0.9967], ["Si", 0.1647, 0.3331, 0.0013], ["Si", 0.3329, 0.6667, 0.9995], ["Si", 0.3282, 0.1663, 0.9995], ["Si", 0.4993, 0.5003, 0.0003], ["Si", 0.6683, 0.8331, 0.0009], ["Si", 0.5003, 0.9992, 0.9993], ["Si", 0.6644, 0.3328, 0.9998], ["Si", 0.8323, 0.6627, 1.0], ["Si", 0.836, 0.1667, 0.0007], ["C", 0.1651, 0.6641, 0.0135], ["C", 0.3302, 0.9981, 0.0122], ["C", 0.1611, 0.1629, 0.0126], ["C", 0.333, 0.4996, 0.0138], ["C", 0.5002, 0.833, 0.0136], ["C", 0.4974, 0.3321, 0.0136], ["C", 0.6669, 0.6646, 0.0138], ["C", 0.8332, 0.9994, 0.0137], ["C", 0.6676, 0.1673, 0.0131], ["C", 0.8319, 0.4972, 0.014], ["C", 0.9979, 0.8317, 0.0124], ["C", 0.9999, 0.3311, 0.0155], ["Si", 0.1666, 0.6665, 0.0551], ["Si", 0.3322, 0.9994, 0.0545], ["Si", 0.1651, 0.1651, 0.0548], ["Si", 0.3334, 0.5, 0.0553], ["Si", 0.5, 0.8335, 0.0551], ["Si", 0.4993, 0.333, 0.0552], ["Si", 0.6668, 0.6661, 0.0553], ["Si", 0.8336, 1.0, 0.0551], ["Si", 0.6669, 0.1668, 0.055], ["Si", 0.8328, 0.4994, 0.0555], ["Si", 0.9996, 0.8334, 0.0545], ["Si", 0.0, 0.3328, 0.0562], ["C", 0.1667, 0.5, 0.069], ["C", 0.3333, 0.8333, 0.069], ["C", 0.1667, 1.0, 0.069], ["C", 0.3333, 0.3333, 0.069], ["C", 0.5, 0.6667, 0.069], ["C", 0.5, 0.1667, 0.069], ["C", 0.6667, 0.5, 0.069], ["C", 0.8333, 0.8333, 0.069], ["C", 0.6667, 1.0, 0.069], ["C", 0.8333, 0.3333, 0.069], ["C", 0.0, 0.6667, 0.069], ["C", 0.0, 0.1667, 0.069], ["Si", 0.1667, 0.5, 0.1107], ["Si", 0.3333, 0.8333, 0.1107], ["Si", 0.1667, 1.0, 0.1107], ["Si", 0.3333, 0.3333, 0.1107], ["Si", 0.5, 0.6667, 0.1107], ["Si", 0.5, 0.1667, 0.1107], ["Si", 0.6667, 0.5, 0.1107], ["Si", 0.8333, 0.8333, 0.1107], ["Si", 0.6667, 1.0, 0.1107], ["Si", 0.8333, 0.3333, 0.1107], ["Si", 0.0, 0.6667, 0.1107], ["Si", 0.0, 0.1667, 0.1107], ["C", 0.1667, 0.6667, 0.1245], ["C", 0.3333, 0.0, 0.1245], ["C", 0.1667, 0.1667, 0.1245], ["C", 0.3333, 0.5, 0.1245], ["C", 0.5, 0.8333, 0.1245], ["C", 0.5, 0.3333, 0.1245], ["C", 0.6667, 0.6667, 0.1245], ["C", 0.8333, 0.0, 0.1245], ["C", 0.6667, 0.1667, 0.1245], ["C", 0.8333, 0.5, 0.1245], ["C", 0.0, 0.8333, 0.1245], ["C", 0.0, 0.3333, 0.1245], ["Si", 0.1667, 0.6667, 0.166], ["Si", 0.3333, 0.0, 0.166], ["Si", 0.1667, 0.1667, 0.166], ["Si", 0.3333, 0.5, 0.166], ["Si", 0.5, 0.8333, 0.166], ["Si", 0.5, 0.3333, 0.166], ["Si", 0.6667, 0.6667, 0.166], ["Si", 0.8333, 0.0, 0.166], ["Si", 0.6667, 0.1667, 0.166], ["Si", 0.8333, 0.5, 0.166], ["Si", 0.0, 0.8333, 0.166], ["Si", 0.0, 0.3333, 0.166], ["C", 1.0, 0.5, 0.1797], ["C", 0.1667, 0.8333, 0.1797], ["C", 0.0, 0.0, 0.1797], ["C", 0.1667, 0.3333, 0.1797], ["C", 0.3333, 0.6667, 0.1797], ["C", 0.3333, 0.1667, 0.1797], ["C", 0.5, 0.5, 0.1797], ["C", 0.6667, 0.8333, 0.1797], ["C", 0.5, 1.0, 0.1797], ["C", 0.6667, 0.3333, 0.1797], ["C", 0.8333, 0.6667, 0.1797], ["C", 0.8333, 0.1667, 0.1797], ["Si", 1.0, 0.5, 0.2213], ["Si", 0.1667, 0.8333, 0.2213], ["Si", 0.0, 0.0, 0.2213], ["Si", 0.1667, 0.3333, 0.2213], ["Si", 0.3333, 0.6667, 0.2213], ["Si", 0.3333, 0.1667, 0.2213], ["Si", 0.5, 0.5, 0.2213], ["Si", 0.6667, 0.8333, 0.2213], ["Si", 0.5, 1.0, 0.2213], ["Si", 0.6667, 0.3333, 0.2213], ["Si", 0.8333, 0.6667, 0.2213], ["Si", 0.8333, 0.1667, 0.2213], ["C", 0.1667, 0.6667, 0.2352], ["C", 0.3333, 0.0, 0.2352], ["C", 0.1667, 0.1667, 0.2352], ["C", 0.3333, 0.5, 0.2352], ["C", 0.5, 0.8333, 0.2352], ["C", 0.5, 0.3333, 0.2352], ["C", 0.6667, 0.6667, 0.2352], ["C", 0.8333, 0.0, 0.2352], ["C", 0.6667, 0.1667, 0.2352], ["C", 0.8333, 0.5, 0.2352], ["C", 0.0, 0.8333, 0.2352], ["C", 0.0, 0.3333, 0.2352], ["H", 0.1667, 0.6667, 0.2587], ["H", 0.3333, 0.0, 0.2587], ["H", 0.1667, 0.1667, 0.2587], ["H", 0.3333, 0.5, 0.2587], ["H", 0.5, 0.8333, 0.2587], ["H", 0.5, 0.3333, 0.2587], ["H", 0.6667, 0.6667, 0.2587], ["H", 0.8333, 0.0, 0.2587], ["H", 0.6667, 0.1667, 0.2587], ["H", 0.8333, 0.5, 0.2587], ["H", 0.0, 0.8333, 0.2587], ["H", 0.0, 0.3333, 0.2587], ["Sc", 0.8776, 0.4014, 0.8836], ["O", 0.842, 0.6822, 0.6373], ["O", 0.6292, 0.8815, 0.9124], ["O", 0.1663, 0.8411, 0.6384], ["O", 0.6651, 0.6506, 0.7524], ["Sc", 0.7853, 0.5959, 0.8337], ["Sc", 0.6448, 0.7971, 0.7764], ["O", 0.6832, 0.2461, 0.8642], ["O", 0.4837, 0.0891, 0.9014], ["O", 0.1677, 0.9013, 0.6951], ["O", 0.0696, 0.5176, 0.9125], ["O", 0.44, 0.711, 0.7897], ["Sc", 0.5077, 0.5086, 0.725], ["O", 0.3768, 0.6405, 0.86], ["O", 0.2077, 0.9563, 0.7975], ["Ti", 0.6753, 0.508, 0.9353], ["Sc", 0.1677, 0.3185, 0.7267], ["O", 0.2611, 0.1543, 0.865], ["O", 0.923, 0.9876, 0.8858], ["O", 0.0316, 0.1091, 0.8289], ["O", 0.3919, 0.5353, 0.9104], ["O", 0.5593, 0.2431, 0.8052], ["Ti", 0.9964, 0.3208, 0.9395], ["Ti", 0.4621, 0.2046, 0.7207], ["O", 0.4679, 0.9669, 0.8144], ["Sc", 0.3496, 0.3284, 0.6648], ["O", 0.952, 0.9673, 0.696], ["O", 0.3178, 0.0658, 0.7441], ["O", 0.5013, 0.3445, 0.9169], ["O", 0.3394, 0.6703, 0.6394], ["O", 0.3289, 0.4946, 0.7442], ["Sc", 0.3226, 0.3518, 0.937], ["Sc", 0.2145, 0.5048, 0.8869], ["Sc", 0.0038, 0.8497, 0.6632], ["O", 0.5896, 0.1386, 0.7502], ["Sc", 0.1378, 0.9968, 0.8331], ["O", 0.1842, 0.6668, 0.6893], ["Sc", 0.0623, 0.7046, 0.7158], ["O", 0.1617, 0.3409, 0.9648], ["O", 0.8249, 0.1623, 0.6374], ["Sc", 0.6574, 0.0629, 0.8937], ["O", 0.1395, 0.3016, 0.9106], ["Sc", 0.3778, 0.7609, 0.8261], ["O", 0.784, 0.9718, 0.7996], ["O", 0.9895, 0.8209, 0.7467], ["Sc", 0.0074, 0.6324, 0.9404], ["O", 0.8288, 0.6404, 0.9633], ["O", 0.2787, 0.2289, 0.7083], ["Sc", 0.7007, 0.5328, 0.6662], ["Sc", 0.3194, 0.8685, 0.6707], ["Sc", 0.1226, 0.0195, 0.7277], ["O", 0.5054, 0.0114, 0.9638], ["Sc", 0.6629, 0.1319, 0.8265], ["O", 0.5374, 0.3735, 0.6913], ["Sc", 0.4885, 0.2543, 0.8749], ["O", 0.8289, 0.2635, 0.7998], ["O", 0.556, 0.3606, 0.7466], ["O", 0.6527, 0.3382, 0.9634], ["O", 0.3366, 0.1758, 0.6385], ["O", 0.5011, 0.5075, 0.9633], ["Sc", 0.8192, 0.9247, 0.8415], ["O", 0.1727, 0.6607, 0.8113], ["Sc", 0.0772, 0.1804, 0.873], ["Sc", 0.8011, 0.7893, 0.7211], ["Sc", 0.0443, 0.747, 0.7853], ["O", 0.644, 0.8152, 0.6389], ["Sc", 0.2421, 0.5801, 0.7717], ["O", 0.6775, 0.7172, 0.8402], ["Ti", 0.5042, 0.6982, 0.6675], ["O", 0.9934, 0.0055, 0.6386], ["O", 0.8654, 0.1832, 0.9648], ["O", 0.6783, 0.3478, 0.6396], ["Sc", 0.701, 0.3437, 0.7748], ["O", 0.9178, 0.5375, 0.8515], ["O", 0.9893, 0.4718, 0.9656], ["O", 0.4899, 0.9955, 0.638], ["O", 0.1769, 0.333, 0.6391], ["O", 0.8533, 0.5414, 0.7948], ["O", 0.3587, 0.5136, 0.6843], ["O", 0.1439, 0.8031, 0.9626], ["O", 0.4913, 0.087, 0.6934], ["Sc", 0.8216, 0.8988, 0.9285], ["O", 0.0117, 0.4945, 0.6386], ["Sc", 0.4843, 0.1565, 0.9419], ["O", 0.677, 0.8274, 0.9651], ["Sc", 0.9678, 0.1681, 0.7897], ["O", 0.6885, 0.0002, 0.8545], ["O", 0.341, 0.6697, 0.964], ["Sc", 0.6517, 0.1618, 0.6594], ["O", 0.6843, 0.6692, 0.9159], ["O", 0.1201, 0.6581, 0.7545], ["O", 0.5158, 0.5047, 0.6391], ["O", 0.0577, 0.1452, 0.7525], ["O", 0.5902, 0.4615, 0.8605], ["Sc", 0.5525, 0.6155, 0.8751], ["Sc", 0.5053, 0.7076, 0.9391], ["O", 0.4855, 0.8294, 0.6896], ["Sc", 0.4157, 0.0664, 0.7829], ["O", 0.6997, 0.9028, 0.7389], ["Sc", 0.9988, 0.4564, 0.8196], ["O", 0.1024, 0.3907, 0.7888], ["O", 0.3291, 0.1823, 0.9629], ["O", 0.974, 0.9818, 0.9608], ["O", 0.7607, 0.1198, 0.6911], ["O", 0.8781, 0.6625, 0.694], ["O", 0.8166, 0.5065, 0.9141], ["O", 0.0474, 0.3697, 0.8587], ["Sc", 0.1598, 0.497, 0.6655], ["O", 0.8534, 0.2299, 0.9104], ["Sc", 0.6112, 0.0044, 0.7187], ["Sc", 0.9331, 0.1247, 0.6706], ["O", 0.9557, 0.8077, 0.8274], ["O", 0.0554, 0.3138, 0.6923], ["O", 0.6362, 0.667, 0.6917]]}, "definitions": "The barrier for holes is the channel's valence edge less the insulator's, and that for electrons is the insulator's conduction edge less the channel's. By our own rule, the glass's valence edge passes over one filled level for every 20 anions, which in oxides usually puts it 0.2 to 0.7 eV under the highest, and with nitrogen can put it further. Its conduction edge passes over up to as many empty levels that are spread over fewer than ten atoms.", "run_times": ["r²SCAN and HSE06 on the channel's crystal (8 atoms): 8 s on 16 vCPUs (Intel Xeon).", "melt, quench and vibrations of the glass with PET-MAD, 6 runs (107 atoms): 843 to 2,579 s each on 4 vCPUs (AMD EPYC, Intel Xeon).", "r²SCAN relaxation of the glass in the DFT code, 6 runs (107 atoms): 112 to 382 s each on 16 vCPUs (AMD EPYC, Intel Xeon).", "levels of the glass in the DFT code, once with HSE06 and twice with dielectric-dependent PBE0, 6 runs (107 atoms): 259 to 452 s each on 16 vCPUs (AMD EPYC, Intel Xeon).", "melt and quench of the insulator on the channel with PET-MAD, 10 runs (282 atoms): 855 to 9,969 s each on 16 vCPUs (AMD EPYC, Intel Xeon).", "r²SCAN relaxation of the stack in the DFT code, 10 runs (378 atoms): 198 to 500 s each on 16 vCPUs (AMD EPYC, Intel Xeon)."]}